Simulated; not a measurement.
{"formula": "FeAgZn2", "space_group": "P4/mmm", "property": "plasma frequency and Fermi velocity", "method": {"name": "r²SCAN", "program": "The DFT code and BoltzTraP2 26.3.1", "known_error": "In our tests on 28 metals, its plasma frequencies missed the measured ones by 13% in the median and were mostly too high, most of all in the magnets Fe and FeSn, at 1.7 and 2.6 times the measured."}, "notes": ["BoltzTraP2 interpolated the bands from 455 irreducible k-points. The sums over the Fermi surface are at 300 K, without spin–orbit coupling. The plasma frequency is Drude's, unscreened. All electrons are taken to have one mean free path λ, which isn't calculated. Correlations that make electrons heavier are left out.", "These are the figures of the magnetic order that is given, and can change much with that order.", "The remaining notes are on the crystal's structure and ground state.", "r²SCAN puts the magnetic metals Cr, Fe and Co too low in energy beside many of their compounds, so one that has been made can seem unstable, most of all where that element is among its competing phases.", "r²SCAN can give a metal moments that are too large, or that the real one lacks, and can choose the wrong order."], "structure": {"cell": {"a": 2.707, "c": 7.708}, "sites": [["Fe", "1a", 0, 0, 0], ["Ag", "1b", 0, 0, 0.5], ["Zn", "2h", 0.5, 0.5, 0.232]], "relaxed_in": "r²SCAN", "starting_structure": "a calculated one from the Alexandria database"}, "values": {"plasma_frequency_eV": 5.41, "rms_fermi_velocity_1e5_m_per_s": 6.36, "resistivity_times_mean_free_path_1e-16_ohm_m2": 11.3, "lowest_plasma_frequency_eV": 4.71, "highest_plasma_frequency_eV": 5.72, "resistivity_times_mean_free_path_along_best_axis_1e-16_ohm_m2": 10.7, "resistivity_times_mean_free_path_along_worst_axis_1e-16_ohm_m2": 12.9}, "ground_state": {"method": "r²SCAN", "program": "dft", "energy_above_hull_meV_per_atom": 52, "magnetic_order": "antiferromagnetic"}, "notes_on_the_results": {"notes": ["The plasma frequency is 5.72 eV in the ab plane and 4.71 along c, with a root mean square of 5.41. On their own k-mesh, these sums have 0.39 states per eV and atom at the Fermi level.", "The resistivity times λ is 10.7 × 10⁻¹⁶ Ω m² in the ab plane and 12.9 along c, with a harmonic mean of 11.3."]}, "run_times": {"this_property": ["r²SCAN single point with band energies, 5 runs (8 atoms, 1,734 k-points, spin-polarised): from 22 s (bands at 84 k-points) to 32 s (bands at 320 k-points) on 16 vCPUs (AMD EPYC), summing to 2.2 min.", "BoltzTraP2, band interpolation and Boltzmann transport, 3 runs (8 atoms, 14 bands): from 17 s (455 irreducible k-points) to 21 s (84 irreducible k-points) on 4 vCPUs (Intel Xeon), summing to 58 s.", "Together these used 40 vCPU-minutes."]}}